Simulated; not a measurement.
{"formula": "Y8BiSb5", "space_group": "I-4", "property": "magnetic ground state among collinear orders", "method": {"name": "r²SCAN+rVV10", "program": "dft", "known_error": "On metals with no moment on V to Ni or in an f shell in our tests, it told rightly whether a magnet has a net moment or is an antiferromagnet in 4 of 7, gave moments to 7 of 18 that have no magnetic order, and made weak magnets' moments several times too large. Its competing phases and elements may have used any of our builds. Put on one zero, their energies agreed within 0.13 meV per atom in nine of ten, but about one magnetic run in fifty ended in another state."}, "notes": ["The moments are spins alone, and a site's is that within a sphere whose radius is about 0.4 of its atom's shortest bond.", "A label such as Y1 counts that element's sites, in the structure's order.", "The values with spin–orbit coupling rest on a further run, with no atom moved and the spins started along c. All the others leave it out."], "caution": "Some of these results are doubtful; see the notes after them.", "values": {"magnetic_order": "ferromagnetic", "kind_of_order_is_decided_in_this_method": true, "net_moment_μB_per_formula_unit": 5.3, "magnetisation_T": 0.16, "site_moments_μB": {"Y1": 0.32, "Y2": 0.3, "Bi": -0.03, "Sb1": -0.04, "Sb2": -0.04}, "spin_polarisation_at_fermi_level_percent": -23, "with_spin_orbit": {"sizes_of_spin_moments_μB": {"Y": 0.3}, "net_spin_moment_μB_per_formula_unit": 5.16}, "without_it_on_the_same_k_points": {"sizes_of_spin_moments_μB": {"Y": 0.3}, "net_spin_moment_μB_per_formula_unit": 5.15}, "list_of_orders": [{"order": "parallel spins", "energy_meV_per_magnetic_atom": 0}, {"order": "spins opposed in half of the Y1–Y2 pairs at 3.96 Å (0.2 μB on only half of the Y)", "energy_meV_per_magnetic_atom": 12.6}, {"order": "no moments", "energy_meV_per_magnetic_atom": 18.3}]}, "structure": {"cell": {"a": 9.224, "c": 9.208}, "sites": [["Y", "8g", 0.0726, 0.3259, 0.947], ["Y", "8g", 0.0731, 0.1786, 0.305], ["Bi", "2a", 0, 0, 0], ["Sb", "2c", 0, 0.5, 0.25], ["Sb", "8g", 0.1259, 0.2494, 0.6261]], "relaxed_in": "r²SCAN+rVV10", "starting_structure": "a calculated one from the Alexandria database"}, "ground_state": {"method": "r²SCAN+rVV10", "program": "dft", "energy_above_hull_meV_per_atom": 38}, "notes_on_the_results": {"notes": ["By their coarse meshes of k-points, the list's energies can be several meV off.", "The polarisation is averaged over about 0.1 eV, and is negative since it favours the minority spin.", "DFT often gives a metal weak moments that the real one lacks, so this one's may not be real.", "This is the lowest state found from 12 collinear starts. The list's distances and energies, per Y, are from rougher runs with fewer k-points, on the structure relaxed from parallel spins. With the two compared states relaxed and with the full k-points, the best other state lies 11.2 meV per Y higher.", "It isn't a half-metal: the minority spin has a gap of 0.74 eV, but the Fermi level lies 0.11 eV above it."]}}